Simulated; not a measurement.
{"formula": "Ag2S2O7", "space_group": "P-1", "property": "electric field gradients and quadrupole couplings", "method": {"name": "r²SCAN", "program": "dft", "known_error": "In our tests on 74 crystals, 83 quadrupole couplings of various elements lay typically 10% from the measured ones, and within 25% four times in five, though small ones can be far off."}, "notes": ["The gradients are for atoms at rest. Vzz is the tensor's principal value of largest size. A coupling is the size of eQVzz/h, for the isotope's tabulated quadrupole moment Q (Stone, IAEA, INDC(NDS)-0833, 2021). A site's number counts its element's sites in the structure's order.", "The remaining notes are on the crystal's structure and ground state.", "r²SCAN puts Cu's and Ag's filled d levels too high, so such a compound's gap is typically 0.8 to 1.5 eV too narrow, and can close."], "values": {"sites": {"Ag1": {"Vzz_1e21_V_per_m2": 4.72, "asymmetry": 0.44}, "Ag2": {"Vzz_1e21_V_per_m2": 2.77, "asymmetry": 0.6}, "S1": {"Vzz_1e21_V_per_m2": 7.15, "asymmetry": 0.14, "isotope": "33S", "quadrupole_coupling_size_MHz": 12.0, "highest_NQR_line_MHz": 6.02}, "S2": {"Vzz_1e21_V_per_m2": 8.08, "asymmetry": 0.14, "isotope": "33S", "quadrupole_coupling_size_MHz": 13.6, "highest_NQR_line_MHz": 6.8}, "O1": {"Vzz_1e21_V_per_m2": 13.0, "asymmetry": 0.28, "Vzz_axis": "towards a neighbouring S", "isotope": "17O", "quadrupole_coupling_size_MHz": 8.07, "highest_NQR_line_MHz": 2.39}, "O2": {"Vzz_1e21_V_per_m2": 13.5, "asymmetry": 0.34, "Vzz_axis": "towards a neighbouring S", "isotope": "17O", "quadrupole_coupling_size_MHz": 8.36, "highest_NQR_line_MHz": 2.45}, "O3": {"Vzz_1e21_V_per_m2": 13.1, "asymmetry": 0.11, "Vzz_axis": "towards a neighbouring S", "isotope": "17O", "quadrupole_coupling_size_MHz": 8.09, "highest_NQR_line_MHz": 2.42}, "O4": {"Vzz_1e21_V_per_m2": 13.0, "asymmetry": 0.22, "Vzz_axis": "towards a neighbouring S", "isotope": "17O", "quadrupole_coupling_size_MHz": 8.05, "highest_NQR_line_MHz": 2.39}, "O5": {"Vzz_1e21_V_per_m2": 13.1, "asymmetry": 0.31, "Vzz_axis": "towards a neighbouring S", "isotope": "17O", "quadrupole_coupling_size_MHz": 8.1, "highest_NQR_line_MHz": 2.39}, "O6": {"Vzz_1e21_V_per_m2": 13.4, "asymmetry": 0.4, "Vzz_axis": "towards a neighbouring S", "isotope": "17O", "quadrupole_coupling_size_MHz": 8.29, "highest_NQR_line_MHz": 2.41}, "O7": {"Vzz_1e21_V_per_m2": 17.3, "asymmetry": 0.72, "Vzz_axis": "at 26° to its shortest bond (to S)", "isotope": "17O", "quadrupole_coupling_size_MHz": 10.7, "highest_NQR_line_MHz": 2.97}}}, "structure": {"cell": {"a": 6.781, "b": 6.818, "c": 6.925, "alpha": 87.11, "beta": 63.39, "gamma": 85.09}, "sites": [["Ag", "2i", 0.2022, 0.3804, 0.2889], ["Ag", "2i", 0.2048, 0.8698, 0.9329], ["S", "2i", 0.2895, 0.376, 0.777], ["S", "2i", 0.3012, 0.8765, 0.3793], ["O", "2i", 0.1432, 0.9024, 0.603], ["O", "2i", 0.1611, 0.4406, 0.6631], ["O", "2i", 0.1806, 0.2392, 0.9577], ["O", "2i", 0.2372, 0.7498, 0.2574], ["O", "2i", 0.3835, 0.5314, 0.8378], ["O", "2i", 0.3942, 0.0555, 0.2632], ["O", "2i", 0.4932, 0.2485, 0.5908]], "relaxed_in": "r²SCAN", "starting_structure": "a calculated one from the Materials Project"}, "ground_state": {"method": "r²SCAN", "program": "dft", "energy_above_hull_meV_per_atom": 0, "magnetic_order": "none"}, "notes_on_the_results": {"notes": ["By Löwdin's projections, O2's p orbital along the axis of Vzz holds 1.46 electrons, and the two across it 1.77 each on average; O6's p orbital along the axis of Vzz holds 1.45 electrons, and the two across it 1.77 each on average; O7's p orbital along the axis of Vzz holds 1.36 electrons, and the two across it 1.78 each on average. These counts move charge from anions to cations, so they compare only between sites with like neighbours, and to about 0.03 electron. They can explain a change of tens of percent in a gradient, but no smaller one."]}, "run_times": {"this_property": ["r²SCAN single point with electric field gradients (22 atoms, 150 k-points): 10 s on 16 vCPUs (AMD EPYC).", "r²SCAN single point (22 atoms, 150 k-points): 11 s on 16 vCPUs (AMD EPYC).", "Together these used 5.6 vCPU-minutes."]}}